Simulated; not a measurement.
{"formula": "La2AlGe2", "space_group": "C2/c", "property": "electric field gradients and quadrupole couplings", "method": {"name": "r²SCAN", "program": "dft", "known_error": "In our tests on 74 crystals, none a known magnet or with a U, 83 quadrupole couplings lay typically 10% from the measured ones, but small ones can be far off, and in four salts with nearly degenerate d orbitals Fe's Mössbauer splittings were mostly 1.6 to 3 times too large."}, "notes": ["The gradients are for atoms at rest. Vzz is the tensor's principal value of largest size. A coupling is the size of eQVzz/h, for the isotope's tabulated quadrupole moment Q (Stone, IAEA, INDC(NDS)-0833, 2021).", "The gradients are those of the magnetic state, whose order, uneven filling of the orbitals or slight distortion can give a site a gradient or an asymmetry that the structure's symmetry forbids. Where it makes a site's atoms differ, the largest is given. An NQR line leaves out the hyperfine field of that order, which would split it."], "caution": "Some of these results are doubtful; see the notes after them.", "values": {"sites": {"La": {"Vzz_1e21_V_per_m2": 3.76, "asymmetry": 0.89, "isotope": "139La", "quadrupole_coupling_size_MHz": 18.7, "highest_NQR_line_MHz": 3.68}, "Al": {"Vzz_1e21_V_per_m2": -1.12, "asymmetry": 0.97, "Vzz_axis": "along b", "isotope": "27Al", "quadrupole_coupling_size_MHz": 3.98, "highest_NQR_line_MHz": 1.06}, "Ge": {"Vzz_1e21_V_per_m2": 13.9, "asymmetry": 0.82, "isotope": "73Ge", "quadrupole_coupling_size_MHz": 65.8, "highest_NQR_line_MHz": 10.3}}}, "structure": {"cell": {"a": 10.604, "b": 5.965, "c": 8.025, "beta": 104.54}, "sites": [["La", "8f", 0.1468, 0.1268, 0.1472], ["Al", "4e", 0, 0.6448, 0.25], ["Ge", "8f", 0.1329, 0.3733, 0.4975]], "relaxed_in": "r²SCAN", "starting_structure": "a calculated one, made by putting other elements into a structure from the Materials Project or the Crystallography Open Database and relaxing it with the learned potential PET-OMat"}, "ground_state": {"method": "r²SCAN", "program": "dft", "energy_above_hull_meV_per_atom": 58, "magnetic_order": "ferromagnetic"}, "notes_on_the_results": {"notes": ["By Löwdin's projections, Al's p orbital along the axis of Vzz holds 0.78 electrons, and the two across it 0.65 each on average. These counts move charge from anions to cations, so they compare only between sites with like neighbours, and to about 0.03 electron. In our tests an imbalance of under 0.2 electron followed the gradient poorly.", "At La and Ge, a coarser mesh of k-points may change the gradient by up to a quarter, or by 0.04 × 10²¹ V/m² where it is small.", "Where the asymmetry is near 1, Vzz's sign and axis say little.", "The remaining notes are on the crystal's structure and ground state.", "Learned potentials relaxed some other structures of this formula and put them higher, and DFT didn't calculate them, so one may still be lower.", "DFT often gives a metal weak moments that the real one lacks, so this one's may not be real."]}, "run_times": {"this_property": ["r²SCAN single point with electric field gradients, 2 runs (10 atoms, spin-polarised): 94 s (784 k-points) and 3.4 min (1,600 k-points) on 16 vCPUs (AMD EPYC).", "r²SCAN single point (10 atoms, 400 k-points, spin-polarised): 59 s on 16 vCPUs (AMD EPYC).", "Together these used 95 vCPU-minutes."]}}